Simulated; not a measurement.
{"formula": "BaNiScSe3", "space_group": "P-1", "property": "effective masses", "method": {"name": "r²SCAN+rVV10 without spin–orbit coupling or phonons, as the bare bands' conductivity masses, averaged over each edge's carriers at 300 K", "program": "The DFT code and BoltzTraP2 26.3.1"}, "notes": ["A carrier's mass is the harmonic mean over directions.", "The distance to the next band is the least at one k-point, among the states within 0.1 eV of the edge.", "The moments are held in their order, which a real crystal may have lost at 300 K. Another order, even of nearly the same energy, can halve or double a heavy mass.", "The remaining notes are on the crystal's structure and ground state.", "r²SCAN's large moments can open a gap in a chalcogenide or pnictide of Fe, Co or Ni that is really a metal, as FeSe is, though a real gap may also be over twice as wide.", "r²SCAN+rVV10 can choose the wrong magnetic order, or give one to a crystal that really has none."], "caution": "Some of these results are doubtful; see the notes after them.", "structure": {"cell": {"a": 3.994, "b": 8.522, "c": 9.06, "alpha": 72.55, "beta": 89.6, "gamma": 89.71}, "sites": [["Ba", "2i", 0.2423, 0.2956, 0.2477], ["Ni", "2i", 0.2128, 0.4258, 0.5802], ["Sc", "2i", 0.2446, 0.8224, 0.1549], ["Se", "2i", 0.2533, 0.9594, 0.8413], ["Se", "2i", 0.2548, 0.3873, 0.8617], ["Se", "2i", 0.2689, 0.7233, 0.4626]], "relaxed_in": "r²SCAN+rVV10", "starting_structure": "a calculated one from the Alexandria database"}, "values": {"electron_mass_mₑ": 3.0, "electron_masses_by_direction_mₑ": {"along a": 1.7, "at 15° from the normal to the ac plane": 4.0, "at 15° from c": 5.8}, "electron_density_of_states_mass_mₑ": 4.2, "effective_density_of_conduction_states_at_300_K_per_cm3": 2.2e+20, "distance_to_the_next_conduction_band_of_its_spin_eV": 0.01, "hole_mass_mₑ": 1.2, "hole_masses_by_direction_mₑ": {"at 8° from [11−1]": 0.51, "at 13° from a": 2.1, "at 3° from [011]": 27}, "hole_density_of_states_mass_mₑ": 2.2, "effective_density_of_valence_states_at_300_K_per_cm3": 8.4e+19, "distance_to_the_next_valence_band_of_its_spin_eV": 0.19}, "ground_state": {"method": "r²SCAN+rVV10", "program": "dft", "energy_above_hull_meV_per_atom": 37, "magnetic_order": "antiferromagnetic"}, "notes_on_the_results": {"notes": ["HSE06 puts a band edge in another valley, so the masses may differ from these.", "The gap of these bands, 0.53 eV, is well under HSE06's, 1.21, but HSE06 can overstate the gaps of such compounds, so either may be the nearer.", "The real crystal may be a metal, without these band edges.", "The magnetic cell is twice as large as the crystal's primitive cell. That folds the bands, so the next band can be the same one, brought from another wavevector.", "The remaining notes are on the crystal's structure and ground state.", "The crystal's relaxation began in space group P2_1/m with 12 atoms in the primitive cell, and didn't keep that symmetry."], "on_the_method": {"known_error": "We have no test on magnets or on bands as narrow as its electrons', whose masses depend strongly on the functional, and whose real carriers often hop as small polarons."}}, "run_times": {"this_property": ["r²SCAN+rVV10 single point with band energies, 6 runs (24 atoms, 72 k-points, spin-polarised): from 69 s (bands at 50 k-points) to 3.1 min (bands at 320 k-points) on 16 vCPUs (AMD EPYC), summing to 14 min.", "BoltzTraP2, band interpolation and Boltzmann transport (24 atoms, 16 bands, 689 irreducible k-points): 32 s on 4 vCPUs (AMD EPYC).", "Together these used 3.8 vCPU-hours."]}}